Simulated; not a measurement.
{"formula": "Mo3Pt", "space_group": "Pm-3n", "property": "electron–phonon coupling and superconductivity", "method": {"name": "Harmonic phonons and their coupling to the electrons by linear response in PBEsol, with spin–orbit coupling, and then the isotropic Eliashberg equations, with an assumed μ* of 0.13, the conventional value (arXiv:cond-mat/9604124), which we take at the phonons' root mean square energy", "program": "dft", "known_error": "In our tests on 11 heavy superconductors it gave 0.4 to 3.4 times the measured transition temperatures, and typically 0.8 times."}, "notes": ["The mesh of phonons stands for a supercell 17 Å wide. The electrons' smearing of 0.4 eV, with which the phonons were calculated, can hide a weak charge-density wave. For the sums over the Fermi surface, the phonons and their coupling were interpolated onto a much denser mesh.", "Our own script gets the gap at 0 K, which is Δ and not 2Δ, from the isotropic transition by Mitrović's fit, the coherence length from that gap, and the penetration depth from λ and the plasma energy, as means over directions for a crystal without defects.", "It's in PBEsol since we don't run r²SCAN's linear response with spin–orbit coupling."], "caution": "Some of these results are doubtful; see the notes after them.", "structure": {"cell": {"a": 4.985}, "sites": [["Mo", "6c", 0.25, 0, 0.5], ["Pt", "2a", 0, 0, 0]], "relaxed_in": "r²SCAN", "starting_structure": "a calculated one from the Materials Project"}, "values": {"electron_phonon_coupling_lambda": 1.04, "lambda_by_the_element_that_moves": {"Mo": 0.65, "Pt": 0.39}, "three_lowest_branches_share_of_lambda_percent": 39, "most_strongly_coupled_share_of_the_zone_that_gives_half_of_lambda_percent": 43, "superconducting_temperature_K": 9.0, "superconducting_temperature_at_other_mu_star_K": {"0.10": 11, "0.16": 7.3}, "superconducting_temperature_anisotropic_K": 10, "superconducting_temperature_by_mcmillans_formula_K": 9.2, "superconducting_temperature_by_allen_and_dynes_formula_K": 9.8, "superconducting_gap_meV": 1.5, "gap_spread_percent": 58, "london_penetration_depth_nm": 61, "coherence_length_nm": 24, "sommerfeld_coefficient_with_phonon_enhancement_mJ_per_K2_per_mol_of_formula_units": 19, "states_of_both_spins_at_fermi_level_per_eV_per_atom": 1.01, "plasma_energy_eV": 4.6, "root_mean_square_fermi_speed_1e6_m_per_s": 0.35, "coupling_weighted_logarithmic_mean_phonon_energy_meV": 12, "coupling_weighted_root_mean_square_phonon_energy_meV": 16, "lambda_times_mean_square_phonon_energy_meV2": 270, "phonon_energy_below_which_half_of_lambda_lies_meV": 12, "highest_phonon_energy_meV": 33}, "measured": ["Measured: superconducting temperature 4.6 K (A15, composition may be off stoichiometry).", "Measured: superconducting temperature 8.8 K (A15)."], "ground_state": {"method": "r²SCAN", "program": "dft", "energy_above_hull_meV_per_atom": 70, "magnetic_order": "none"}, "notes_on_the_results": {"notes": ["A separate calculation in r²SCAN, without spin–orbit coupling, found an imaginary harmonic phonon, of 3.4i meV. So the crystal may distort, or its softest phonons may depend much on the method or the meshes, and these values may be well off.", "The values aren't for the structure given, but for the one to which it relaxes again in PBEsol without spin–orbit coupling, where its volume is 1.7% smaller.", "The anisotropic transition temperature is from equations that let the gap vary over the Fermi surface, and follow the density of states away from the Fermi level. At a quarter of that temperature, the middle 90% of the states at the Fermi level have gaps of 1.14 to 2.06 meV, a spread of 58% of their mean.", "With an eighth of the points on the mesh for the Fermi surface, λ comes out within 1%, and the transition within 0.1 K. The full mesh's density of states is within 3% of the converged one. There were 2 runs, in which the phonons' mesh, the k-points and the Fermi surface's mesh stood for supercells of the following widths. At 15, 30 and 89 Å, the softest phonons depended much on their interpolation, and λ was 1.09. The run at 17, 34 and 103 Å gave this result.", "The remaining notes are on the crystal's structure and ground state.", "Learned potentials relaxed some other structures of this formula and put them higher, and DFT didn't calculate them, so one may still be lower."]}, "run_times": {"this_property": ["PBEsol single point, 2 runs (8 atoms): 4 s (5×5×5 k-mesh) and 6 s (686 k-points) on 4 vCPUs (AMD EPYC).", "PBEsol relaxation (8 atoms, 500 k-points, 5 steps): 7 s on 4 vCPUs (AMD EPYC).", "PBEsol+SOC DFPT electron–phonon coupling with its ground state, Boltzmann resistivity and Eliashberg equations, 2 runs (8 atoms): 30 min (6×6×6 k-mesh, 3×3×3 q-mesh, 18×18×18 fine k- and q-mesh) and 50 min (256 k-points, 32-point q-mesh, 6,912-point fine k- and q-mesh) on 60 vCPUs (Intel Xeon).", "Together these used 80 vCPU-hours."]}}